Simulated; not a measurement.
{"property": "adsorption energy", "adsorbate": "tBuOH", "adsorbate_name": "tert-butanol", "adsorbate_formula": "C4H10O", "surface": "bare CoSi₂(111), ending in a Si–Co–Si trilayer", "series": ["Adsorption of water and the alcohols, ROH, on bare CoSi₂(111), ending in a Si–Co–Si trilayer, changing the group R", "Adsorption of tBuOH on bare silicides and aluminides, changing the compound"], "definition": "The energy of the slab with one adsorbate, less those of the relaxed clean slab and the free adsorbate, so that a negative one means binding. It has no zero-point, thermal or spin–orbit term.", "method": "Plane-wave PAW DFT, with a dipole correction and Gaussian smearing of 0.2 eV, extrapolated to none. r²SCAN+rVV10 relaxed the slabs at a cutoff of 570 eV with a shifted 3×3 mesh. rev-vdW-DF2 and vdW-DF2 each relaxed the lowest structure and its references again, with no search of its own (so a looser form may be lower in it) and with the slab scaled to its own lattice, at 510 eV (570 for vdW-DF2). The free adsorbate is in a box, at Γ with 0.01 eV of smearing, relaxed from a conformer that the learned potential OrbMol chose. The DFT code's cutoffs are the middle of a smooth edge, and its single points have its search for lower electronic states. The slab's runs have no spin.", "slab": "The slab was cut from the bulk crystal, with 3 Si–Co–Si trilayers. The lowest is held at the bulk's places. Its cell has 54 Si and 27 Co, and one adsorbate on one side, which is 0.91 per nm².", "search": "The learned potential PET-MAD with D3 and another learned potential proposed poses from 240 starts and 48 further moves. DFT took a few steps in 10 trials, and went on to relax 4. The search was for the whole molecule, and didn't look for its reactions, whose products may lie much lower. Starts were put in contact, so a barrier may lie between the gas and a structure here.", "known_errors": "This sort of face wasn't checked against measurements. On others r²SCAN+rVV10 mostly bound small adsorbates too strongly, with mean errors of 23% for atoms, radicals and CO on bare metals, 31% for other molecules there and 41% on bare conducting compounds. Against the RPA on its own structures, on Cu, Ru, Mo and TiN, r²SCAN+rVV10 bound molecules more strongly by 0.42 eV on average (44%, in 38 cases), and atoms and radicals by 0.45 eV (12%, in 17). rev-vdW-DF2 did so by 21% and 13%. In 70 random cases, two searches that were at least as thorough as this one differed by over 0.05 eV in five (by up to 1.2 eV, or about 50%), and in a sixth only one of them found a minimum with the molecule whole. So a lower structure is missed in a few per cent or more. In 25 cases, 1.3 to 2 times the area moved the energy by 0.02 eV on average (1%), and 0.19 at most. On ten metallic faces two more held layers moved CO's and O's energies by 0.06 eV on average (2%), and by 0.13 at most.", "adsorption_energy_eV": {"r²SCAN+rVV10": -0.95, "rev-vdW-DF2": -0.77, "vdW-DF2": -0.41}, "agreement": "The 3 functionals agree on the sign. They span 0.54 eV, or 57% of r²SCAN+rVV10's value.", "log10_of_the_desorption_rate_per_s": {"about": "Only an estimate, which takes the binding energy for the barrier. Its prefactor of 1e16 per second is assumed, and could be off by two or three powers of ten. Each 0.1 eV of error in the energy is about another, and r²SCAN+rVV10 mostly binds too strongly, so the true rate is probably higher, and may lie outside the range. A reaction may come first.", "150 °C": {"r²SCAN+rVV10": 5, "range_over_the_functionals": [5, 11]}, "300 °C": {"r²SCAN+rVV10": 8, "range_over_the_functionals": [8, 12]}}, "in_r²SCAN+rVV10": {"geometry": {"about": "A bond here is a distance within 0.4 Å of the sum of two covalent radii, or 0.3 Å with H.", "binding": "Its O is bonded to 1 Si of the surface.", "bonds_to_the_surface": {"adsorbate O (which had bonds to 1 C and 1 H) to surface Si": {"ang": [1.88], "bond_index_ICOBI": [0.44]}}, "height_of_its_lowest_O_over_the_outermost_Si_ang": 1.76, "its_most_changed_bonds_free_and_adsorbed_ang": {"C–O": [[1.438, 1.517]], "O–H": [[0.962, 0.98]], "C–C": [[1.525, 1.509], [1.525, 1.515], [1.519, 1.513]]}, "angles_free_and_adsorbed_deg": {"at its bonded O": [[107.7], [112.4]]}, "largest_move_in_the_slab_but_for_H_ang": {"Co": 0.12}, "shortest_distance_to_its_periodic_images_ang": 7.58}, "parts_of_the_energy_eV": {"straining_the_slab": 0.06, "straining_the_adsorbate": 0.15, "joining_the_two_in_those_shapes": -1.16}, "rVV10's_term_within_the_whole_eV": -0.37, "bader_charges_e": {"net_on_the_adsorbate's_atoms": -0.08, "at_its_closest_bonds_before_and_after": {"adsorbate O (which had bonds to 1 C and 1 H)": [-1.11, -1.27], "surface Si": [0.41, 0.85]}}, "dipole_of_the_free_adsorbate_debye": 1.57, "work_function_clean_and_covered_eV": [5.33, 3.94], "structure": {"about": "In Å, from the slab's nearest atom, with z along the outward normal.", "cell_ang": [[11.259, 0.0, 0.0], [-5.629, 9.75, 0.0], [0.0, 0.0, 29.0]], "adsorbate": ["C 1.70 0.17 3.36", "C 0.20 0.13 3.16", "C -0.42 1.50 3.08", "C -0.50 -0.77 4.15", "O -0.07 -0.51 1.81", "H 1.92 0.59 4.35", "H 2.17 0.80 2.60", "H 2.14 -0.83 3.31", "H 0.06 2.11 2.30", "H -1.49 1.44 2.87", "H -0.27 2.01 4.03", "H -1.57 -0.84 3.92", "H -0.08 -1.78 4.14", "H -0.38 -0.37 5.15", "H 0.15 -1.47 1.80"], "nearest_atoms_of_the_slab": ["Si 0.00 0.00 0.00", "Co 0.01 -2.19 -0.71", "Si 1.86 -3.25 0.04", "Si 3.75 0.02 0.04", "Si 1.88 3.26 0.05", "Si -1.88 3.26 0.03", "Si -1.86 -3.25 0.04", "Co 1.87 1.10 -0.65", "Co -1.86 1.10 -0.67", "Si 1.89 -1.08 -1.37", "Co 0.00 4.36 -0.57", "Si 0.01 2.21 -1.38", "Si -1.88 -1.08 -1.37", "Si -3.74 0.02 0.04"]}}, "as_the_other_functionals_relaxed_it": {"rev-vdW-DF2": {"lattice_longer_by_percent": 0.8, "bond_from_its_O_to_Si_ang": 1.93}, "vdW-DF2": {"lattice_longer_by_percent": 3.1, "binding": "Its O is near enough to the surface's Si for a long or partial bond.", "distance_from_its_O_to_Si_ang": 2.46}}, "orbital_levels_from_the_vacuum_eV": {"about": "An empty level within 1.2 eV of the vacuum is left out.", "r²SCAN+rVV10": {"free_adsorbate": {"highest_filled": -6.47}}}, "runs_below": "They are those on the slab with its adsorbate, and any that ran out of memory. The references' had like inputs, and are left out with their warnings. The first steps were stopped after six on purpose, which the DFT code can call a failure.", "run_times": ["relaxations with a learned potential, and not DFT (96 atoms): 26 s on one shared H100.", "search for poses with the learned potential PET-MAD-S 1.6.0 and D3 (96 atoms): 1,726 s on 16 vCPUs (AMD EPYC).", "r²SCAN+rVV10 first steps from several poses in the DFT code, 3 runs (96 atoms): 583 to 1,284 s each on 8 vCPUs (AMD EPYC).", "r²SCAN+rVV10 relaxation, 4 runs (96 atoms): 754 to 1,858 s each on 8 vCPUs (AMD EPYC, Intel Xeon).", "r²SCAN+rVV10 single point (96 atoms): 686 s on 8 vCPUs (AMD EPYC).", "rev-vdW-DF2 relaxation (96 atoms): 1,642 s on 8 vCPUs (Intel Xeon).", "rev-vdW-DF2 single point (96 atoms): 75 s on 8 vCPUs (AMD EPYC).", "vdW-DF2 relaxation (96 atoms): 954 s on 8 vCPUs (AMD EPYC).", "vdW-DF2 single point (96 atoms): 354 s on 8 vCPUs (Intel Xeon)."]}